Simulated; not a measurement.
{"formula": "Ca12Al14O33", "space_group": "I-4", "property": "an insulator's quasiparticle gap, as photoemission measures it", "method": {"name": "a repeat of G₀W₀, starting from the crystal as relaxed in r²SCAN", "program": "VASP 6.6.1", "settings": {"start": "r²SCAN"}, "as_run": ["VASP couldn't repeat G₀W₀ from r²SCAN. Its runs for the basis gave no result. GW on this cell needed more memory than we give it."], "the_first_calculation_in_general": "One step of many-body perturbation theory corrects a starting functional's band edges for screened exchange and correlation. Excitons, phonons and spin–orbit coupling, which usually lower absorption edges, are left out. Started from r²SCAN it averaged 0.1 eV above 24 simple solids' measured gaps, and started from HSE06 0.3, scattering by 0.2. From r²SCAN, shallow filled d levels left gaps too narrow, by 1.4 eV in CuCl and 0.5 in ZnO, probably partly because our basis is incomplete. Our DFT code calculates the quasiparticle levels. Our own scripts extrapolate them in plane waves and k-points, interpolate the corrections onto the crystal's denser bands, and for heavy atoms may estimate spin–orbit coupling from its effect in r²SCAN.", "caveats": ["The real crystal has an extra oxide ion in a sixth of its cages, at random. This is an ordered model of it."]}, "structure": {"cell": {"a": 12.002, "c": 11.903}, "sites": [["Ca", "4e", 0, 0, 0.3213], ["Ca", "4f", 0, 0.5, 0.5144], ["Ca", "8g", 0.1113, 0.2468, 0.1227], ["Ca", "8g", 0.1352, 0.7543, 0.6232], ["Al", "2a", 0, 0, 0], ["Al", "2c", 0, 0.5, 0.25], ["Al", "8g", 0.0165, 0.7692, 0.8567], ["Al", "8g", 0.0181, 0.7304, 0.3925], ["Al", "8g", 0.1259, 0.2504, 0.6256], ["O", "2b", 0, 0, 0.5], ["O", "8g", 0.0353, 0.192, 0.7232], ["O", "8g", 0.0373, 0.308, 0.5249], ["O", "8g", 0.058, 0.5972, 0.3411], ["O", "8g", 0.0594, 0.8932, 0.9207], ["O", "8g", 0.0675, 0.3181, 0.9364], ["O", "8g", 0.0691, 0.1938, 0.3068], ["O", "8g", 0.1473, 0.7114, 0.816], ["O", "8g", 0.1534, 0.7797, 0.4273]], "relaxed_in": "r²SCAN", "starting_structure": "a calculated one from the Alexandria database"}, "values": {}, "notes_on_the_results": {"notes": ["VASP couldn't repeat G₀W₀ from r²SCAN. Its runs for the basis gave no result. GW on this cell needed more memory than we give it.", "On its main run's k-points VASP gives 3.54 eV and our DFT code 3.55. VASP's figure is set aside, since the two codes' PAW files differ in so small a basis."]}, "run_times": {"this_calculation": ["VASP, G₀W₀@r²SCAN quasiparticle energies with their ground state (59 atoms, 1 k-point, 2,100 bands, 100 eV screening cutoff): 26 min on 60 vCPUs (AMD EPYC).", "VASP, G₀W₀@r²SCAN quasiparticle energies with their ground state, out of memory (59 atoms, 1 k-point, 165 eV screening cutoff): 8.2 min on 60 vCPUs (Intel Xeon).", "Together these used 35 vCPU-hours."]}}